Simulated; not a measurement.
{"formula": "Cs2NaInF6", "space_group": "Fm-3m", "property": "refractive index and optical absorption", "method": {"name": "r²SCAN by independent particles, moved to HSE06's gap, without excitons, local fields, phonons or spin–orbit coupling", "program": "dft", "known_error": "In our tests on 54 crystals with direct gaps over 1.2 eV, it missed the refractive index measured below the gap by 3% on average, while Abbe numbers were about a quarter too high, and absorption near the edge was often only half the measured."}, "notes": ["The onsets rest on HSE06's gap, which is too narrow in such halides, and leave out excitons, which lower a real edge and so take back part of that error. In our tests on five, that gap lay from 1.5 eV under the measured edge of absorption to 0.3 above it.", "The remaining notes are on the crystal's structure and ground state.", "The gap of a halide in r²SCAN is typically 25 to 35% too narrow, by our tests."], "values": {"refractive_index_at_long_wavelengths": 1.51, "electronic_permittivity": 2.27, "refractive_index_at_589_nm": 1.52, "abbe_number": 85, "onset_of_direct_absorption_at_1_per_μm_eV": 7.92, "onset_above_band_gap_eV": 0.09, "onset_of_direct_absorption_at_10_per_μm_eV": 8.35, "direct_absorption_at_589_nm_per_μm": 0, "efficiency_of_an_ideal_solar_cell_0.5_μm_thick_by_direct_absorption_percent": 0.0}, "structure": {"cell": {"a": 8.885}, "sites": [["Cs", "8c", 0.25, 0.25, 0.25], ["Na", "4a", 0, 0, 0], ["In", "4b", 0.5, 0.5, 0.5], ["F", "24e", 0.2644, 0, 0]], "relaxed_in": "r²SCAN", "starting_structure": "a measured one from the Crystallography Open Database"}, "ground_state": {"method": "r²SCAN", "program": "dft", "energy_above_hull_meV_per_atom": 0, "magnetic_order": "none"}, "notes_on_the_results": {"notes": ["Every transition is moved up by 1.32 eV, which makes the least direct gap 7.87 eV, as in HSE06. The band gap in HSE06 is 7.82 eV, and without phonons nothing is absorbed between the two.", "The transition across r²SCAN's least direct gap, at Γ, is forbidden or nearly so: its Kane energy 2|p|²/m is under 0.01 eV. The first transition at that point whose mean Kane energy is 1 eV or more lies 0.05 eV higher.", "Up to 15 eV, the mean ε₂, smoothed, has peaks of 1.2 at 9.2 eV, 2.5 at 11.1 eV, 2.7 at 12.1 eV and 2.2 at 14.0 eV."]}, "run_times": {"this_property": ["HSE06 single point with band energies (10 atoms, 3×3×3 k-mesh, bands at 4 k-points): 12 s on 16 vCPUs (AMD EPYC).", "r²SCAN single point with independent-particle optics, 2 runs (10 atoms, 5×5×5 k-mesh): 6 s (1 k-point for the optics, 26 empty bands) and 64 s (41 empty bands) on 4 vCPUs (AMD EPYC).", "Together these used 7.9 vCPU-minutes."]}}